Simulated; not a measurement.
{"formula": "Cs3BiO4", "space_group": "Imm2", "property": "relaxed structure and formation energy", "method": {"name": "r²SCAN+rVV10", "program": "dft"}, "notes": ["A learned potential took the relaxation's first steps, and DFT finished it. No distortion of lower symmetry was looked for, except any that an order of spins or orbitals brings, so the crystal may be unstable against one.", "The values with spin–orbit coupling rest on a further run, with no atom moved. All the others leave it out. In our tests on four compounds of Pb, formation energies lay 0.12 eV per atom below measured enthalpies on average without the coupling, and 0.03 below with it.", "The hull is built from a list of measured and predicted phases of these elements, in the same method. Most of those were relaxed by a learned potential and then loosely by DFT, which in a few left the potential's cell as it was.", "Without spin–orbit coupling, which lowers free atoms of Tl, Pb, Bi and Po, the cohesive energy is too high.", "A label such as Cs1 counts that element's sites, in the structure's order.", "The formation energy is relative to bcc Cs, rhombohedral Bi and O₂ molecules.", "The gap in r²SCAN+rVV10 is typically 20 to 30% too narrow, by our tests."], "caution": "Some of these results are doubtful; see the notes after them.", "values": {"formation_energy_eV_per_atom": -1.401, "energy_above_hull_meV_per_atom": 62, "cohesive_energy_eV_per_atom": 3.44, "band_gap_eV": 2.56, "gap_is_direct": true, "least_direct_gap_eV": 2.56, "density_g_per_cm3": 5.26, "volume_Å3_per_atom": 26.51, "magnetic_order": "none", "formation_energy_with_spin_orbit_eV_per_atom": -1.356, "band_gap_with_spin_orbit_eV": 2.57, "least_direct_gap_with_spin_orbit_eV": 2.57, "dimensions_of_bonding": 3, "is_polar": true, "nearest_neighbours_Å": {"Bi–O": 1.99, "Cs–O": 2.7}, "neighbours": {"Cs1": "4 O (2 at 2.70 and 2 at 3.04 Å, the nearest two 78° apart) [CsO₄, all to one side, with angles of 77, 78 and 147°]", "Cs2": "7 O (1 at 2.79 and 6 at 3.13 to 3.53 Å)", "Bi": "4 O (2 at 1.99 and 2 at 2.00 Å) [BiO₄ tetrahedron]", "O1": "1 Bi at 1.99 Å and 5 Cs (1 at 2.70, 2 at 3.13 and 2 at 3.53 Å)", "O2": "1 Bi at 2.00 Å and 4 Cs (1 at 2.79, 1 at 3.04 and 2 at 3.45 Å)"}, "shortest_distances_of_other_pairs_Å": {"Cs–Bi": 3.98}, "lowest_mixture_of_other_formulas": [{"formula": "Cs3BiO3", "space_group": "P2_13", "share_of_atoms": 0.656, "formation_energy_eV_per_atom": -1.546, "structure_is_from": "the Materials Project"}, {"formula": "CsO2", "space_group": "C2/c", "share_of_atoms": 0.188, "formation_energy_eV_per_atom": -1.017, "structure_is_from": "our own calculations"}, {"formula": "CsBiO3", "space_group": "R-3", "share_of_atoms": 0.156, "formation_energy_eV_per_atom": -1.304, "structure_is_by_analogy": true}], "energy_above_that_mixture_meV_per_atom": 8}, "structure": {"cell": {"a": 6.635, "b": 9.184, "c": 6.959}, "sites": [["Cs", "2a", 0, 0, 0], ["Cs", "4d", 0, 0.2377, 0.4876], ["Bi", "2b", 0, 0.5, 0.0317], ["O", "4c", 0.256, 0, 0.6989], ["O", "4d", 0, 0.3174, 0.8751]], "relaxed_in": "r²SCAN+rVV10", "before_relaxation": {"source": "a calculated one from the Open Quantum Materials Database", "space_group": "Imm2", "cell": {"a": 6.709, "b": 9.215, "c": 7.017}, "sites": [["Cs", "2a", 0, 0, 0], ["Cs", "4d", 0, 0.2375, 0.4923], ["Bi", "2b", 0, 0.5, 0.0327], ["O", "4c", 0.2551, 0, 0.6994], ["O", "4d", 0, 0.3163, 0.8759]]}}, "notes_on_the_results": {"notes": ["The crystal lies 62 meV per atom above another structure of this formula, one built by analogy with a form of K₃BiO₄, in space group P-1. That structure has a formation energy of −1.463 eV per atom and 23.3 Å³ per atom, and is listed with 16 atoms in its primitive cell. On its own mesh of k-points, that structure's gap is 2.0 eV in r²SCAN+rVV10.", "No moments survive from a start with parallel spins.", "The band gap is direct, at Γ."], "on_the_method": {"known_error": "On compounds with a large volume per atom in our tests, it missed measured formation enthalpies by 0.06 eV per atom and volumes by 1.7% on average. Its competing phases and elements may have used any of our builds. Put on one zero, their energies agreed within 0.13 meV per atom in nine of ten, but about one magnetic run in fifty ended in another state."}}, "run_times": {"relaxation_and_ground_state": ["The learned potential PET-MAD, first guess at the structure, which DFT may not use (8 atoms): 12 s on 4 vCPUs (AMD EPYC).", "r²SCAN+rVV10 single point, 3 runs (8 atoms): from 5 s (3×3×3 k-mesh) to 15 s (192 k-points) on 4 vCPUs (Intel Xeon), summing to 34 s.", "r²SCAN+rVV10 relaxation (8 atoms, 48 k-points, 5 steps): 15 s on 4 vCPUs (Intel Xeon).", "r²SCAN+rVV10 single point with band energies, 2 runs (8 atoms, 48 k-points): 9 s (bands at 4 k-points) and 16 s (bands at 70 k-points) on 4 vCPUs (Intel Xeon).", "r²SCAN+rVV10+SOC single point with band energies (8 atoms, 3×3×3 k-mesh, bands at 9 k-points): 8 s on 16 vCPUs (Intel Xeon).", "Together these used 7.9 vCPU-minutes."]}}